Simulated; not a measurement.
{"material": "amorphous In₄₃Ge₂₂Sn₁₉Si₁₆ oxide", "nominal_atomic_percent": {"Ge": 7.9, "In": 15.44, "O": 64.09, "Si": 5.75, "Sn": 6.82}, "how_its_cells_were_made": "The learned potential PET-MAD-S 1.6 cooled 6 melts of about 103 atoms (starting temperature 3000 to 3600 K) at 66 to 78 K/ps, with its pressure corrected to DFT's, to 45% of their starting temperature, and then to 300 K in a few ps. VASP, in r²SCAN+rVV10 without spin, then relaxed each glass's atoms and volume at 0 K. Springs kept the hot anions from pairing. So fast a quench leaves more disorder than a real glass has, and the composition may really crystallise or unmix.", "cells": 6, "density": {"method": "The volume that VASP's r²SCAN+rVV10 gave after the learned potential's quench.", "known_error": "It was 4% from the measured density (root mean square) in 45 oxide glasses and dense films.", "g_per_cm3": 5.54}, "thermal_conductivity": {"method": "Calculated by the harmonic theory of Allen and Feldman, in r²SCAN+rVV10 without spin, by our plane-wave PAW DFT code. That relaxed each cell's atoms again at its volume, to 0.003 eV/Å, and found its force constants by perturbation theory, at 500 eV and Γ. They were interpolated to 4×4×4 wavevectors, with the long-ranged forces of the Born charges. A mode's diffusivity sums its couplings to the others by the heat flux, and we gave that sum's delta function a Gaussian's standard deviation of 1.1 meV, which is four spacings of the lower half of the modes. The modes have Bose–Einstein statistics, and the structure is frozen at every temperature. Anharmonicity, the long free paths of sound waves, any electrons' heat and a film's interfaces are left out.", "known_error": "It usually reads low, and it failed its check on films. For about 55 bulk oxide glasses at room temperature, it gave a median 0.8 of the measured value, and 0.65 to 1.1 for eight in ten. About a quarter of those were measured as diffusivities, which we multiplied by our own heat capacities. For 19 oxide and nitride films the median was 0.8 too, but that range was 0.5 to 1.6, and it predicted the changes between one laboratory's films no better than assuming none. In–Zn and In–Ga–Zn oxides read 0.45 to 0.75, and no oxide of Hf or Zr could be checked. Other temperatures are nearly unchecked, and the cold values can be much lower still, as Si₃N₄'s was at 100 K.", "numerical_tests": "In tests on three to fourteen oxide cells each, other k-points, a higher cutoff or HSE06 moved the value at 300 K by under 2%. Twice the atoms moved Al₂O₃'s by 2%, and SiO₂'s by −1 ± 8%. VASP's force constants, with our own sum, agreed within 3% in two cells.", "at_300_k_w_per_m_k": 0.656, "its_standard_error_over_the_cells": 0.02, "by_cell_at_300_k_w_per_m_k": {"1": 0.629, "2": 0.7, "3": 0.643, "4": 0.699, "5": 0.67, "6": 0.597}, "thermal_diffusivity_at_300_k_mm2_per_s": 0.284, "by_temperature_w_per_m_k": {"100 K": 0.385, "150 K": 0.497, "200 K": 0.571, "250 K": 0.621, "300 K": 0.656, "400 K": 0.7, "500 K": 0.724, "600 K": 0.739}}, "minimum_thermal_conductivity": {"method": "Cahill and Pohl's formula, for comparison, with the speeds of sound from Voigt's averages of VASP's r²SCAN+rVV10 elastic constants. For those a learned potential proposed how the ions follow a strain.", "known_error": "For about 75 oxides and nitrides, the value at 300 K was a median 1.0 times the measured one, and 0.7 to 1.6 for eight in ten. Such cells' Young's moduli average about a fifth under the measured ones, so the speeds are probably a tenth low.", "longitudinal_and_transverse_speeds_km_per_s": [4.93, 2.57], "at_300_k_w_per_m_k": 0.91, "at_high_temperature_w_per_m_k": 1.0}, "thermodynamics": {"method": "Our harmonic sums over the same r²SCAN+rVV10 modes of our DFT code, at constant volume.", "known_error": "They weren't checked against measurements. They leave out anharmonicity, expansion, the glass transition and the configurational entropy.", "heat_capacity_j_per_g_k": {"100 K": 0.179, "150 K": 0.263, "200 K": 0.329, "250 K": 0.379, "300 K": 0.418, "400 K": 0.47, "500 K": 0.501, "600 K": 0.52}, "vibrational_entropy_at_300_k_j_per_k_and_mole_of_atoms": 19.6, "zero_point_energy_mev_per_atom": 74.0}, "vibrations": {"method": "Our sums over the same harmonic r²SCAN+rVV10 modes and Allen–Feldman diffusivities of our DFT code, with the cells pooled. A participation ratio is 1 where all atoms share a mode's energy equally.", "known_error": "They weren't checked against measurements. In four cells of various glasses, VASP's wavenumbers agreed within about 5 cm⁻¹ (root mean square). So small a cell describes the lowest band poorly, and overstates a localised mode's participation ratio.", "columns": ["per cent of the modes", "their mean diffusivity in mm²/s", "per cent of the conductivity at 300 K", "their mean participation ratio at Γ", "per cent of the infrared intensity at Γ, by the Born charges of every cell"], "by_wavenumber_per_cm": {"0 to 100": [9.7, 0.556, 25.9, 0.24, 1.1], "100 to 200": [18.7, 0.377, 32.8, 0.35, 5.3], "200 to 300": [16.1, 0.25, 17.4, 0.38, 9.8], "300 to 400": [12.1, 0.179, 8.4, 0.29, 11.7], "400 to 500": [11.3, 0.189, 7.1, 0.25, 16.7], "500 to 600": [10.0, 0.179, 5.1, 0.22, 13.5], "600 to 700": [6.8, 0.11, 1.7, 0.11, 9.5], "700 to 800": [5.7, 0.076, 0.8, 0.07, 8.7], "800 to 900": [4.1, 0.067, 0.4, 0.06, 8.3], "900 to 1000": [3.4, 0.073, 0.3, 0.06, 8.1], "1000 to 1100": [1.6, 0.067, 0.1, 0.04, 5.8], "1100 to 1200": [0.4, 0.058, 0.0, 0.02, 1.5]}}, "dielectric_response": {"method": "Perturbation theory in r²SCAN+rVV10 by our DFT code, on a shifted 2×2×2 mesh, with the ions' part from the harmonic modes at Γ. One soft mode can dominate that part in a cell, so these are medians over every cell.", "known_error": "These weren't themselves checked against measurements. In 356 oxide cells both constants were a median 2% above those of a method in VASP, whose static constant erred by about 25% against measured oxides. That one was 1.6 to 1.8 times too high for five of nine films with much La or Zr, and only 0.4 to 0.6 of the four highest measured constants, those of Nb₂O₅, SrTa₂O₆, LaLuO₃ and a bismuth borate.", "electronic_dielectric_constant": 3.67, "static_dielectric_constant": 12.1, "mean_born_charges_e": {"Ge": 3.44, "In": 3.31, "O": -1.95, "Si": 3.3, "Sn": 3.96}}, "run_times": ["r²SCAN+rVV10 relaxation, perturbation theory with a field and Allen–Feldman sums in our DFT code, 6 runs (103 atoms): 577 to 827 s each on 16 vCPUs (AMD EPYC)."]}